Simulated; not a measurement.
{"material": "amorphous Si₅₃Mg₄₇ oxide", "family": "silicate glasses and oxynitrides", "design": {"base": "Si", "second": "Mg", "second_percent": 47, "third": null, "third_percent": 0, "fourth": null, "fourth_percent": 0, "nitrogen": 0}, "nominal_atomic_percent": {"Mg": 18.58, "O": 60.47, "Si": 20.95}, "method": "One cell of this glass, which learned potentials quenched from the melt and DFT then relaxed. One cell's values scatter about the glass's. Springs kept the hot anions from pairing. So fast a quench leaves more disorder than a real glass has, and the composition may really crystallise or unmix. VASP then calculated the cells in r²SCAN+rVV10 at one k-point, without spin. A cell counts as relaxed if no force is over 0.15 eV/Å. A learned potential proposes how the ions follow a strain or a field, and directions in which it slides are pinned. That can leave one cell's modulus a fifth too high. The moduli are Voigt's averages, an upper bound. Neighbours are counted within 1.32 times the cation's usual distance to its three nearest anions, and their means are over the cations. The mean bond length averages each kind of bond's median. The formation energy is from the elements' crystals and molecules, whose runs had their own cutoff and k-meshes, with no correction. The electrons' responses are plain r²SCAN's. The spectrum is of independent electrons on a finer mesh, with the empty bands raised by HSE06's shift. Tauc's line is fitted where α is 30,000 to 200,000 per cm, and no gap is given where it ends well below the cells' lowest transitions. The index is at 633 nm, from ε∞ in a finite field, with that spectrum's dispersion.", "check_against_measurements": {"summary": "Against measurements on dense films and bulk glasses of oxides and oxynitrides, this method's mean error, and its root-mean-square error in a change, were: density 1% low and 5% (45 cases); Young's modulus 18% low and 21% (29 cases); index 1% high and 3% (34 cases); dielectric constant κ 3% low and 37% (76 cases); Tauc gap 13% low and 23% (31 cases, and 1 with no value). Over amorphous materials of all sorts, they were 1% high and 2% for 50 bond lengths, and 1% high and 13% for 53 coordination numbers. No formation energy or thermal conductivity was compared.", "properties": {"density": {"bar": "met", "least_change_taken_as_resolved": "12%"}, "Young's modulus": {"bar": "missed, with an error in a change of 21% (23% among films), against a bar of 11% and 64% for predicting no change", "least_change_taken_as_resolved": "26%"}, "refractive index": {"bar": "missed, with an error in a change of 4.1% among films, against a bar of 3.5% and 19% for predicting no change", "least_change_taken_as_resolved": "7%"}, "dielectric constant κ": {"bar": "missed, with an error in a change of 37% (45% among films), against a bar of 15% and 90% for predicting no change", "least_change_taken_as_resolved": "57%"}, "Tauc gap": {"bar": "missed, with an error in a change of 23%, against a bar of 9% and 39% for predicting no change", "least_change_taken_as_resolved": "26%"}, "mean bond length": {"bar": "missed, with an error in a change of 2.7% among films, against a bar of 2% and 22% for predicting no change", "least_change_taken_as_resolved": "4%"}, "mean coordination number": {"bar": "missed, with an error in a change of 13% (15% among films), against a bar of 10% and 69% for predicting no change", "least_change_taken_as_resolved": "17%"}}}, "atoms_in_the_cell": {"Mg": 19, "O": 61, "Si": 21}, "density_g_per_cm3": 2.735, "youngs_modulus_gpa": 97.845, "mean_coordination": 4.45, "mean_bond_length_angstrom": 1.842, "formation_energy_ev_per_atom": -2.976, "static_dielectric_constant": 6.453, "refractive_index": 1.58, "tauc_gap_ev": 5.803, "bulk_modulus_gpa": 76.674, "shear_modulus_gpa": 38.003, "electronic_dielectric_constant": 2.463, "hse06_gap_between_levels_at_gamma_ev": 5.651, "failures": [], "structure_from_the_learned_potential": {"cubic_cell_side_angstrom": 10.746, "positions_angstrom": {"Mg": [[1.305, 5.715, 10.366], [1.943, 8.964, 3.231], [5.729, 2.405, 6.435], [7.667, 2.375, 9.491], [2.115, 7.524, 8.185], [10.729, 9.246, 6.165], [5.712, 5.099, 2.151], [3.214, 1.114, 4.282], [1.279, 4.051, 2.93], [8.634, 5.057, 3.52], [10.418, 7.428, 1.274], [9.606, 0.34, 8.382], [3.987, 1.818, 9.482], [7.01, 6.511, 9.813], [0.276, 6.001, 6.625], [1.122, 0.955, 0.807], [7.307, 7.699, 3.852], [6.892, 10.487, 4.598], [7.881, 5.179, 7.594]], "O": [[5.643, 5.62, 8.796], [2.624, 2.73, 3.424], [4.029, 9.891, 6.267], [2.232, 6.239, 6.562], [1.885, 9.96, 1.363], [10.13, 5.701, 0.419], [0.172, 6.96, 8.451], [7.791, 10.287, 0.802], [6.034, 7.101, 2.389], [10.355, 0.465, 6.575], [5.516, 4.462, 3.982], [4.488, 2.478, 4.965], [2.81, 1.948, 0.398], [4.375, 3.653, 2.063], [9.156, 6.934, 3.005], [9.697, 4.641, 6.999], [3.079, 0.706, 8.267], [5.763, 1.887, 8.449], [1.739, 9.254, 7.273], [3.472, 9.181, 9.981], [5.811, 8.831, 4.665], [4.918, 5.974, 0.476], [0.089, 4.158, 9.326], [8.42, 9.276, 4.219], [5.567, 9.871, 8.534], [7.399, 5.975, 4.838], [7.495, 4.638, 1.761], [9.241, 0.639, 3.22], [0.379, 2.218, 2.143], [3.076, 5.012, 4.281], [6.619, 4.126, 6.455], [1.388, 7.698, 0.066], [2.984, 6.081, 9.313], [5.826, 8.275, 10.691], [6.274, 0.425, 2.859], [8.235, 6.978, 8.417], [9.897, 9.327, 1.839], [8.769, 3.024, 3.066], [8.092, 4.623, 9.569], [4.084, 3.816, 10.169], [9.622, 9.171, 7.829], [9.319, 8.382, 10.34], [0.35, 9.747, 4.168], [10.542, 7.348, 5.352], [3.504, 10.045, 3.771], [3.31, 7.728, 4.688], [2.039, 4.499, 1.084], [7.751, 0.416, 8.949], [0.955, 7.306, 2.849], [5.329, 0.146, 0.252], [0.038, 2.287, 4.716], [2.059, 0.818, 5.862], [3.636, 8.086, 1.541], [6.613, 0.591, 6.405], [4.852, 6.046, 5.923], [9.232, 3.12, 0.432], [10.242, 0.194, 10.437], [9.247, 2.37, 8.333], [7.034, 2.07, 0.911], [10.646, 5.091, 3.92], [0.843, 2.787, 7.138]], "Si": [[10.573, 6.738, 3.852], [3.319, 6.227, 5.383], [4.371, 5.39, 9.698], [9.561, 7.86, 8.71], [6.462, 0.409, 8.012], [10.318, 3.457, 7.896], [3.227, 3.434, 0.868], [5.071, 7.463, 1.191], [5.055, 9.597, 10.021], [10.076, 1.996, 3.298], [2.733, 10.51, 7.051], [6.582, 0.49, 1.332], [6.096, 5.174, 5.341], [9.685, 9.835, 3.417], [0.604, 1.574, 6.066], [4.254, 9.095, 4.847], [9.542, 4.494, 10.323], [2.492, 8.758, 0.514], [8.073, 3.17, 1.57], [3.981, 3.6, 3.834], [9.291, 9.854, 0.385]]}}, "structure_relaxed_by_dft": {"cubic_cell_side_angstrom": 10.717, "positions_angstrom": {"Mg": [[1.296, 5.708, 10.33], [1.947, 8.942, 3.218], [5.714, 2.386, 6.426], [7.644, 2.362, 9.465], [2.097, 7.503, 8.157], [10.687, 9.227, 6.142], [5.69, 5.092, 2.145], [3.222, 1.104, 4.248], [1.29, 4.069, 2.921], [8.606, 5.054, 3.502], [10.392, 7.406, 1.276], [9.594, 0.334, 8.364], [3.975, 1.827, 9.452], [7.013, 6.485, 9.814], [0.269, 5.985, 6.614], [1.111, 0.968, 0.794], [7.304, 7.687, 3.853], [6.874, 10.461, 4.595], [7.844, 5.172, 7.578]], "O": [[5.646, 5.62, 8.777], [2.617, 2.718, 3.396], [4.024, 9.861, 6.245], [2.219, 6.205, 6.542], [1.864, 9.946, 1.364], [10.102, 5.676, 0.435], [0.171, 6.927, 8.441], [7.755, 10.255, 0.81], [6.02, 7.085, 2.395], [10.328, 0.47, 6.552], [5.514, 4.446, 3.968], [4.483, 2.46, 4.949], [2.797, 1.945, 0.382], [4.374, 3.637, 2.051], [9.129, 6.923, 3.001], [9.661, 4.629, 6.985], [3.071, 0.699, 8.247], [5.752, 1.868, 8.435], [1.728, 9.222, 7.241], [3.451, 9.153, 9.948], [5.811, 8.799, 4.657], [4.886, 5.961, 0.486], [0.1, 4.135, 9.306], [8.413, 9.266, 4.23], [5.558, 9.823, 8.505], [7.388, 5.966, 4.843], [7.473, 4.645, 1.738], [9.228, 0.648, 3.176], [0.379, 2.255, 2.12], [3.07, 4.998, 4.252], [6.603, 4.101, 6.445], [1.365, 7.679, 0.067], [2.975, 6.079, 9.284], [5.808, 8.251, 10.669], [6.243, 0.434, 2.866], [8.205, 6.956, 8.391], [9.862, 9.29, 1.838], [8.725, 3.025, 3.064], [8.074, 4.598, 9.545], [4.08, 3.809, 10.134], [9.603, 9.147, 7.811], [9.278, 8.348, 10.317], [0.366, 9.734, 4.156], [10.51, 7.337, 5.348], [3.511, 10.01, 3.743], [3.304, 7.7, 4.671], [2.045, 4.509, 1.078], [7.74, 0.398, 8.942], [0.964, 7.282, 2.846], [5.3, 0.143, 0.252], [0.035, 2.289, 4.696], [2.063, 0.815, 5.832], [3.61, 8.068, 1.542], [6.611, 0.584, 6.389], [4.837, 6.019, 5.915], [9.2, 3.09, 0.435], [10.215, 0.189, 10.409], [9.23, 2.35, 8.316], [6.992, 2.066, 0.903], [10.613, 5.074, 3.92], [0.856, 2.79, 7.111]], "Si": [[10.548, 6.721, 3.85], [3.307, 6.201, 5.366], [4.363, 5.386, 9.67], [9.531, 7.833, 8.689], [6.457, 0.39, 7.995], [10.293, 3.444, 7.872], [3.219, 3.428, 0.86], [5.048, 7.449, 1.202], [5.035, 9.563, 9.99], [10.048, 2.012, 3.276], [2.723, 10.479, 7.025], [6.545, 0.49, 1.333], [6.085, 5.153, 5.332], [9.669, 9.819, 3.407], [0.612, 1.575, 6.038], [4.253, 9.063, 4.827], [9.522, 4.467, 10.305], [2.469, 8.742, 0.509], [8.032, 3.164, 1.564], [3.979, 3.582, 3.815], [9.254, 9.823, 0.386]]}}, "run_times": ["melt and quench on the learned potential PET-MAD-S 1.6 (with VASP's single points, to correct its pressure), 6 runs (99 to 101 atoms): 6,031 to 6,284 s each on 4 vCPUs (AMD EPYC).", "r²SCAN+rVV10 relaxation in VASP, 6 runs (99 to 101 atoms): 242 to 453 s each on 16 vCPUs (AMD EPYC, Intel Xeon).", "r²SCAN response to a field in VASP, 4 runs (99 to 101 atoms): 448 to 1,061 s each on 16 vCPUs (AMD EPYC, Intel Xeon).", "r²SCAN+rVV10 force constants in VASP, 4 runs (99 to 101 atoms): 392 to 610 s each on 16 vCPUs (AMD EPYC, Intel Xeon).", "r²SCAN+rVV10 elastic constants in VASP, 6 runs (99 to 101 atoms): 610 to 1,135 s each on 16 vCPUs (AMD EPYC, Intel Xeon).", "HSE06 levels in VASP, 4 runs (99 to 101 atoms): 79 to 139 s each on 16 vCPUs (AMD EPYC).", "r²SCAN optical spectrum in VASP, 4 runs (99 to 101 atoms): 276 to 463 s each on 16 vCPUs (AMD EPYC, Intel Xeon).", "r²SCAN response to a field in VASP (again, by damped steps, as the Born charges had missed their sum rule) (101 atoms): 1,503 s on 16 vCPUs (AMD EPYC)."]}